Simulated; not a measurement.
{"formula": "Cs2LiCuCl6", "space_group": "I4/mmm", "property": "spin–orbit splittings at the band edges", "method": {"name": "r²SCAN with spin–orbit coupling", "program": "dft", "known_error": "In our tests on 11 semiconductors with no atom heavier than tellurium, r²SCAN's split-off energies were typically 5% under the measured ones (in Carrier and Wei, arXiv:cond-mat/0403409), while its gaps are usually too narrow, and its spin splittings have had only one test against measurement (Sakano et al., arXiv:1205.3005)."}, "notes": ["The bands, and so the gap, were made self-consistent with spin–orbit coupling, with no atom moved.", "The crystal has an inversion, which with time reversal keeps every level twofold, so no band's spins are split.", "Coordinates of k are in the reciprocal axes of the conventional cell."], "caution": "The crystal's structure or ground state is in some doubt; see the notes after the results.", "values": {"r²SCAN_gap_without_the_coupling_eV": 0.67, "r²SCAN_gap_with_the_coupling_eV": 0.65, "valence_top_at": "Γ", "conduction_bottom_at": "zone-boundary point k = (0.5, 0.5, 0.5)", "valence_spin_splitting_meV": 0, "valence_spin_splitting_coefficient_α_eV_Å": 0, "conduction_spin_splitting_meV": 0, "conduction_spin_splitting_coefficient_α_eV_Å": 0}, "structure": {"cell": {"a": 7.049, "c": 10.522}, "sites": [["Cs", "4d", 0, 0.5, 0.25], ["Li", "2a", 0, 0, 0], ["Cu", "2b", 0, 0, 0.5], ["Cl", "4e", 0, 0, 0.2144], ["Cl", "8h", 0.2802, 0.2802, 0]], "relaxed_in": "r²SCAN+rVV10", "starting_structure": "a calculated one, made by putting other elements into a structure from the Materials Project or the Crystallography Open Database and relaxing it with the learned potential PET-OMat"}, "ground_state": {"method": "r²SCAN+rVV10", "program": "dft", "energy_above_hull_meV_per_atom": 24, "magnetic_order": "none"}, "notes_on_the_results": {"notes": ["Without the coupling, neither edge is a threefold level that lies clear of the other bands, so no split-off energy is given.", "The remaining notes are on the crystal's structure and ground state.", "At its size, the gap in r²SCAN+rVV10 is typically 20 to 40% too narrow, by our tests, and can be under half the real one."]}, "run_times": {"this_property": ["r²SCAN single point, 2 runs (10 atoms): 5 s (75 k-points) and 15 s (144 k-points) on 4 vCPUs (Intel Xeon).", "r²SCAN single point with band energies, 2 runs (10 atoms, 5×5×5 k-mesh): 9 s (bands at 38 k-points) and 24 s (bands at 61 k-points) on 4 vCPUs (Intel Xeon).", "r²SCAN+SOC single point with band energies (10 atoms, 75 k-points, with a search for the band edges over many further k-points): 14 s on 16 vCPUs (Intel Xeon).", "Together these used 7.3 vCPU-minutes."]}}